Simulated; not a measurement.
{"formula": "SrAu2Ga2", "space_group": "P4/nmm", "property": "shifts of the vibrations at Γ with pressure", "method": {"name": "harmonic modes at Γ, from force constants by perturbation theory in r²SCAN, in cells with 2% less and more volume, with the shape and atoms relaxed", "program": "The DFT code, with our own scripts for the modes and their slopes", "known_error": "In our only test on a metal, Sb, the slope was nearly twice the measured one, while in 14 insulators without moments, half of 62 measured slopes, all under 10 cm⁻¹ per GPa, were met within 0.4."}, "notes": ["A Grüneisen parameter is −d ln ν/d ln V, and a slope is that times the frequency over the bulk modulus, both at zero pressure and 0 K.", "Under 50 cm⁻¹ neither a Grüneisen parameter nor a slope counts as a value, since a small error in the forces can change them much.", "In our tests, two codes' Grüneisen parameters differed by up to 0.15 for lines above 170 cm⁻¹, and mostly by up to 0.4 for those from 90 to 150, and none under 90 was compared. For a line near 90 cm⁻¹ that pressure softens fast, they were −5.9 and −4.4.", "In our tests on 20 non-magnetic metals in r²SCAN, 1.5 times the k-points along each axis changed the highest line's Grüneisen parameter by 3% or less in 18, and by 10 and 14% in the other two.", "The k-points can move a metal's low modes far: in our tests a denser mesh raised one by half in one metal, and made a large imaginary one real in another.", "The values leave out spin–orbit coupling."], "caution": "Some of these results are doubtful; see the notes after them.", "values": {"highest_mode_slope_cm-1_per_GPa": 6.2, "highest_mode_gruneisen_parameter": 2.61, "least_gruneisen_parameter_of_modes_from_50_cm-1": 0.7, "modes": [{"frequency_cm-1": 29, "symmetry": "Eg", "allowed_in": "Raman", "gruneisen_parameter": null, "slope_cm-1_per_GPa": null, "kinetic_energy_and_motion": "Au 74%, Ga 25%"}, {"frequency_cm-1": 45, "symmetry": "Eu", "allowed_in": "infrared", "gruneisen_parameter": null, "slope_cm-1_per_GPa": null, "kinetic_energy_and_motion": "Au 80%, Ga 20%"}, {"frequency_cm-1": 56, "symmetry": "Eg", "allowed_in": "Raman", "gruneisen_parameter": 0.7, "slope_cm-1_per_GPa": 0.5, "kinetic_energy_and_motion": "Au 83%, Ga 17%"}, {"frequency_cm-1": 62, "symmetry": "B1g", "allowed_in": "Raman", "gruneisen_parameter": 3.2, "slope_cm-1_per_GPa": 2.6, "kinetic_energy_and_motion": "Au 100%"}, {"frequency_cm-1": 84, "symmetry": "A2u", "allowed_in": "infrared", "gruneisen_parameter": 2.4, "slope_cm-1_per_GPa": 2.7, "kinetic_energy_and_motion": "Au 91%"}, {"frequency_cm-1": 86, "symmetry": "A1g", "allowed_in": "Raman", "gruneisen_parameter": 2.3, "slope_cm-1_per_GPa": 2.5, "kinetic_energy_and_motion": "Au 93%"}, {"frequency_cm-1": 93, "symmetry": "Eg", "allowed_in": "Raman", "gruneisen_parameter": 2.5, "slope_cm-1_per_GPa": 3.0, "kinetic_energy_and_motion": "Sr 92%"}, {"frequency_cm-1": 102, "symmetry": "Eu", "allowed_in": "infrared", "gruneisen_parameter": 2.6, "slope_cm-1_per_GPa": 3.4, "kinetic_energy_and_motion": "Sr 79%, Au 20%"}, {"frequency_cm-1": 103, "symmetry": "A2u", "allowed_in": "infrared", "gruneisen_parameter": 2.4, "slope_cm-1_per_GPa": 3.1, "kinetic_energy_and_motion": "Sr 70%, Au 22%"}, {"frequency_cm-1": 107, "symmetry": "A1g", "allowed_in": "Raman", "gruneisen_parameter": 2.1, "slope_cm-1_per_GPa": 2.9, "kinetic_energy_and_motion": "Sr 100%"}, {"frequency_cm-1": 118, "symmetry": "B1g", "allowed_in": "Raman", "gruneisen_parameter": 2.1, "slope_cm-1_per_GPa": 3.3, "kinetic_energy_and_motion": "Ga 100%"}, {"frequency_cm-1": 148, "symmetry": "Eu", "allowed_in": "infrared", "gruneisen_parameter": 2.2, "slope_cm-1_per_GPa": 4.2, "kinetic_energy_and_motion": "Ga 78%, Au 21%"}, {"frequency_cm-1": 151, "symmetry": "A2u", "allowed_in": "infrared", "gruneisen_parameter": 1.9, "slope_cm-1_per_GPa": 3.8, "kinetic_energy_and_motion": "Ga 75%, Sr 16%"}, {"frequency_cm-1": 158, "symmetry": "Eu", "allowed_in": "infrared", "gruneisen_parameter": 1.9, "slope_cm-1_per_GPa": 3.8, "kinetic_energy_and_motion": "Ga 79%, Au 15%"}, {"frequency_cm-1": 167, "symmetry": "Eg", "allowed_in": "Raman", "gruneisen_parameter": 2.1, "slope_cm-1_per_GPa": 4.6, "kinetic_energy_and_motion": "Ga 79%, Au 21%"}, {"frequency_cm-1": 176, "symmetry": "Eg", "allowed_in": "Raman", "gruneisen_parameter": 1.8, "slope_cm-1_per_GPa": 4.1, "kinetic_energy_and_motion": "Ga 74%, Au 19%"}, {"frequency_cm-1": 177, "symmetry": "A2u", "allowed_in": "infrared", "gruneisen_parameter": 2.79, "slope_cm-1_per_GPa": 6.4, "kinetic_energy_and_motion": "Ga 85%"}, {"frequency_cm-1": 182, "symmetry": "A1g", "allowed_in": "Raman", "gruneisen_parameter": 2.61, "slope_cm-1_per_GPa": 6.2, "kinetic_energy_and_motion": "Ga 92%"}], "bulk_modulus_GPa": 77, "percent_change_of_axes_for_1_percent_of_volume": {"a": 0.4, "c": 0.21}}, "structure": {"origin_choice": 2, "cell": {"a": 4.512, "c": 10.5}, "sites": [["Sr", "2c", 0.25, 0.25, 0.2509], ["Au", "2a", 0.75, 0.25, 0], ["Au", "2c", 0.25, 0.25, 0.6286], ["Ga", "2b", 0.75, 0.25, 0.5], ["Ga", "2c", 0.25, 0.25, 0.8742]], "relaxed_in": "r²SCAN", "starting_structure": "a calculated one from the Materials Project"}, "ground_state": {"method": "r²SCAN", "program": "dft", "energy_above_hull_meV_per_atom": 0, "magnetic_order": "none"}, "notes_on_the_results": {"notes": ["If it's really a metal, free electrons largely hide the infrared lines.", "A separate calculation of its harmonic spectrum, by frozen waves, found no imaginary mode at its own wavevectors."]}, "run_times": {"this_property": ["r²SCAN relaxation in a fixed cell, 5 runs (10 atoms, 432 k-points): from 11 s (2 steps) to 15 s (3 steps) on 16 vCPUs (AMD EPYC), summing to 68 s.", "r²SCAN DFPT Γ-point phonons with their ground state, 3 runs (10 atoms, 432 k-points): 7.9 to 8.5 min each on 16 vCPUs (AMD EPYC), summing to 24 min.", "Together these used 6.8 vCPU-hours."]}}